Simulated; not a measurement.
{"material": "amorphous SiO₂/largely crystalline HfO₂ with an oxide layer of 75% Sn and 25% Ge", "family": "dipole layers between amorphous silica and largely crystalline hafnia", "design": {"dopant": "Sn", "codopant": "Ge", "share": 25}, "added_cations_1e14_per_cm2": {"Ge": 1.81, "Sn": 5.44}, "method": "Learned potentials made this structure. NEP89 quenched the two films, and PET-MAD relaxed them, and then, with every mass set to 25 u, melted the middle of the stack at 5000 K, held it at 3200 K for 4.5 ps, cooled it to 1400 K in 9 ps and then to 100 K, and relaxed it. r²SCAN at 500 eV (PAW, Γ point, dipole correction) then relaxed it for up to 12 steps, towards 0.12 eV/Å. Atoms tagged 0 stayed where the potentials put them, and those tagged 2 moved as one body. The undoped stacks' and crystalline oxides' values were calculated beforehand in the DFT code, with the same PAW files. A threshold shift is the vacuum step of a blank, which is the same stack with a layer of HfO₂, less this stack's.", "check_against_measurements": "This method missed its check: for six elements, differences between mean shifts were 0.32 V off, where 0.25 was allowed and predicting no change gives 0.44. That supports a large change's direction, and not its size. The other quantities are unchecked. No measured shift was compared for Ge. No measured shift was compared for Sn.", "limits": "There is no silicon channel, gate metal or fixed charge, and the layer was put at the interface by hand. The potentials have no explicit long-range electrostatics. PET-MAD's energies favour large dipoles more than r²SCAN's do, so it probably exaggerates differences between layers. The slab's free faces can set its gap. The melt's height is fixed by an assumed volume for each oxide, which the added thickness mostly repeats.", "note": "This is one small glass. Its step scatters from glass to glass by 0.6 to 1.2 V, depending on the layer, so only the mean of many is a prediction. A state's shares are as the DFT code divides it among the atoms, and another division would give other shares.", "zero_of_the_shifts": "The blank only adds HfO₂ to HfO₂, which should shift nothing, yet its vacuum step lies 0.26 ± 0.05 V from that of the stack with no layer, for an unknown cause. So the zero of these shifts is unsure by about that much, and those from the blank were mostly more negative than the measured ones.", "threshold_shift_of_all_cells_V": {"mean": 0.03, "standard_error": 0.074, "cells": 123, "mean_from_the_stack_with_no_layer": 0.295}, "r2SCAN": {"vacuum_step_hafnia_less_silica_eV": -1.884, "slab_gap_eV": 3.41, "highest_filled_state_shares": {"O": 0.95, "Si": 0.03, "Hf": 0.0, "Sn": 0.01, "Ge": 0.0}, "lowest_empty_state_shares": {"O": 0.59, "Si": 0.05, "Hf": 0.03, "Sn": 0.32, "Ge": 0.02}, "threshold_shift_V": -0.022, "largest_force_left_eV_per_angstrom": 0.846, "dopants": {"Ge": {"effective_coordination_number": 4.42, "oxygen_bond_angstrom": 1.802, "share_of_its_oxygens_on_Si": 0.11, "share_of_its_oxygens_on_Hf": 0.89}, "Sn": {"effective_coordination_number": 4.71, "oxygen_bond_angstrom": 2.021, "share_of_its_oxygens_on_Si": 0.46, "share_of_its_oxygens_on_Hf": 0.42}}, "Si_O_Si_bridges": 41, "oxygens_on_one_Si": 14, "O_O_bonds": 0}, "structure_from_the_learned_potentials": {"cell_angstrom": [10.5, 10.5, 29.0], "elements": "O O O O O Si O Si O O O O Si O Si O Si O Si O O O O Si O Si Si Si O Si O O O Si O Si Si O Si Si O O Si O O Si O Si O O O O O O O Si Si O O O O Si O O O O O O Si O O Si O Hf O O O O Hf Hf O O Hf O O Hf O O Hf O Hf O O O O O Hf O Hf O O O O O O O Hf O O O Hf Hf Hf O O Hf O Hf Hf O O O Hf Hf Hf O O O O O O Hf Hf Hf O O Hf O O O O O O Hf O O O O O Sn O Sn O O O O O O O Sn Ge Sn Sn O Sn O Ge O", "tags": "000101110101011001100000000101101110000000101101110011000101111110111101122221211211221121212222121122221221211221121212221111222112111211111212111111111111111111111111", "positions_angstrom": [[1.98, 3.914, 7.81], [7.871, 2.614, 7.928], [5.545, 5.747, 6.432], [5.462, 8.417, 10.5], [4.013, 0.08, 5.852], [1.367, 1.424, 12.036], [6.166, 4.999, 9.919], [0.716, 4.449, 11.6], [9.98, 6.447, 5.05], [8.331, 0.635, 13.84], [4.756, 4.007, 8.199], [6.598, 0.135, 11.693], [0.583, 4.335, 8.539], [7.116, 10.034, 9.365], [3.897, 8.246, 11.211], [0.914, 9.46, 8.789], [7.845, 2.907, 6.313], [0.633, 2.829, 11.709], [2.171, 10.295, 9.401], [8.814, 4.104, 5.792], [8.344, 1.584, 5.477], [6.611, 7.559, 8.109], [1.002, 4.284, 5.396], [5.262, 9.753, 6.468], [1.362, 9.98, 6.276], [8.335, 0.04, 6.0], [10.143, 5.045, 5.89], [9.546, 10.196, 13.282], [5.351, 8.254, 5.844], [7.51, 5.39, 10.719], [9.716, 9.174, 14.596], [2.798, 0.661, 8.103], [10.017, 5.087, 12.463], [6.898, 0.955, 10.342], [4.274, 7.367, 14.93], [9.176, 7.733, 5.688], [5.084, 4.227, 6.63], [10.095, 8.07, 6.985], [2.203, 3.553, 6.222], [0.196, 9.522, 7.341], [6.27, 3.27, 6.062], [4.989, 9.603, 8.055], [3.449, 8.635, 14.405], [9.394, 0.018, 7.255], [8.344, 1.718, 10.275], [5.201, 3.716, 9.731], [2.123, 1.965, 5.917], [3.611, 5.162, 11.876], [9.216, 9.401, 11.939], [5.814, 2.168, 9.955], [6.756, 10.362, 6.339], [8.835, 9.25, 5.071], [3.712, 6.648, 11.162], [3.664, 8.767, 12.736], [10.26, 2.956, 8.712], [2.582, 0.539, 6.504], [6.294, 7.138, 6.561], [3.082, 9.144, 10.135], [7.734, 7.048, 5.881], [4.437, 5.052, 13.248], [8.578, 4.386, 9.956], [7.965, 1.604, 15.071], [7.847, 6.972, 10.667], [2.068, 4.964, 12.297], [1.701, 0.777, 10.587], [10.331, 5.324, 7.493], [4.004, 3.987, 10.799], [0.813, 4.932, 10.03], [8.744, 2.925, 9.26], [7.209, 4.817, 12.208], [3.7, 4.014, 5.814], [6.055, 8.84, 8.981], [10.487, 2.453, 18.118], [1.919, 7.449, 22.422], [5.416, 0.766, 23.95], [0.168, 1.079, 22.124], [5.416, 3.573, 23.888], [1.873, 4.994, 19.763], [8.92, 2.199, 22.417], [8.7, 1.038, 18.544], [4.001, 10.117, 15.061], [1.916, 0.766, 23.945], [3.757, 4.292, 19.998], [7.075, 7.724, 18.648], [5.42, 8.826, 23.896], [5.42, 7.45, 22.427], [6.698, 8.8, 15.982], [5.598, 4.752, 16.25], [3.67, 10.115, 23.522], [3.984, 6.219, 18.774], [0.17, 10.117, 23.52], [5.018, 10.281, 20.043], [3.668, 1.08, 22.13], [8.919, 6.014, 23.947], [5.414, 6.012, 23.95], [7.173, 8.858, 21.945], [0.503, 9.048, 16.325], [0.168, 6.332, 22.128], [0.172, 3.839, 19.675], [5.399, 7.733, 20.355], [1.917, 6.013, 23.943], [3.668, 6.333, 22.127], [1.915, 3.573, 23.883], [7.168, 6.334, 22.135], [1.124, 2.818, 15.248], [3.662, 3.603, 21.933], [0.166, 4.862, 23.512], [4.372, 8.773, 17.883], [0.168, 8.853, 21.942], [7.02, 10.466, 18.165], [1.955, 6.183, 18.024], [3.665, 4.863, 23.514], [5.417, 2.198, 22.421], [8.874, 2.371, 20.182], [8.379, 5.948, 15.104], [7.17, 10.116, 23.526], [5.251, 2.488, 20.345], [1.917, 2.198, 22.414], [6.86, 9.361, 19.852], [1.922, 8.824, 23.891], [8.917, 3.574, 23.886], [0.164, 3.604, 21.929], [3.74, 1.317, 19.446], [8.088, 7.894, 15.074], [0.329, 9.104, 19.723], [9.475, 7.601, 19.905], [7.167, 3.607, 21.935], [7.169, 1.084, 22.136], [8.92, 8.825, 23.899], [8.965, 4.889, 19.925], [1.88, 7.728, 20.308], [7.167, 4.864, 23.519], [7.22, 3.796, 19.791], [3.603, 8.704, 19.692], [2.305, 10.274, 19.616], [8.923, 0.767, 23.947], [8.875, 6.479, 18.378], [2.168, 2.475, 20.259], [7.082, 5.358, 18.343], [5.631, 5.095, 20.28], [0.092, 5.333, 18.074], [3.677, 8.856, 21.94], [7.167, 7.932, 13.358], [8.92, 7.452, 22.427], [8.202, 3.119, 14.661], [9.426, 7.728, 16.807], [4.0, 2.898, 15.371], [3.921, 3.278, 18.337], [8.76, 10.17, 20.062], [4.085, 5.355, 15.153], [1.347, 8.095, 17.91], [7.39, 8.713, 11.626], [2.494, 5.539, 16.309], [4.454, 1.073, 17.5], [10.239, 10.154, 18.032], [1.395, 0.494, 16.202], [2.704, 1.538, 12.942], [7.106, 2.643, 18.145], [0.379, 0.552, 13.009], [5.432, 10.014, 16.724], [0.312, 1.933, 16.463], [2.764, 1.466, 14.9], [5.402, 2.857, 16.863], [6.49, 1.359, 15.728], [8.492, 4.731, 13.636], [9.103, 1.304, 16.287], [5.788, 6.457, 19.042], [1.91, 8.585, 14.947]]}, "structure_after_r2SCAN": {"cell_angstrom": [10.5, 10.5, 29.0], "elements": "O O O O O Si O Si O O O O Si O Si O Si O Si O O O O Si O Si Si Si O Si O O O Si O Si Si O Si Si O O Si O O Si O Si O O O O O O O Si Si O O O O Si O O O O O O Si O O Si O Hf O O O O Hf Hf O O Hf O O Hf O O Hf O Hf O O O O O Hf O Hf O O O O O O O Hf O O O Hf Hf Hf O O Hf O Hf Hf O O O Hf Hf Hf O O O O O O Hf Hf Hf O O Hf O O O O O O Hf O O O O O Sn O Sn O O O O O O O Sn Ge Sn Sn O Sn O Ge O", "tags": "000101110101011001100000000101101110000000101101110011000101111110111101122221211211221121212222121122221221211221121212221111222112111211111212111111111111111111111111", "positions_angstrom": [[1.98, 3.914, 7.81], [7.871, 2.614, 7.928], [5.545, 5.747, 6.432], [5.531, 8.384, 10.42], [4.013, 0.08, 5.852], [1.604, 1.654, 11.829], [6.164, 4.91, 10.061], [0.732, 4.622, 11.586], [9.98, 6.447, 5.05], [8.796, 1.011, 13.418], [4.756, 4.007, 8.199], [6.752, -0.012, 11.708], [0.583, 4.335, 8.539], [7.146, 10.049, 9.321], [3.974, 8.288, 11.016], [0.914, 9.46, 8.789], [7.845, 2.907, 6.313], [0.721, 2.989, 11.687], [2.156, 10.346, 9.361], [8.814, 4.104, 5.792], [8.344, 1.584, 5.477], [6.611, 7.559, 8.109], [1.002, 4.284, 5.396], [5.262, 9.753, 6.468], [1.362, 9.98, 6.276], [8.335, 0.04, 6.0], [10.143, 5.045, 5.89], [9.9, 10.422, 12.981], [5.351, 8.254, 5.844], [7.542, 5.342, 10.788], [10.159, 9.47, 14.316], [2.798, 0.661, 8.103], [10.08, 5.301, 12.451], [6.935, 0.898, 10.353], [4.855, 7.682, 14.69], [9.176, 7.733, 5.688], [5.084, 4.227, 6.63], [10.095, 8.07, 6.985], [2.203, 3.553, 6.222], [0.196, 9.522, 7.341], [6.27, 3.27, 6.062], [4.989, 9.603, 8.055], [3.974, 8.914, 14.156], [9.394, 0.018, 7.255], [8.353, 1.698, 10.276], [5.186, 3.662, 9.727], [2.123, 1.965, 5.917], [3.59, 5.304, 11.61], [9.399, 9.543, 11.754], [5.806, 2.108, 10.01], [6.756, 10.362, 6.339], [8.835, 9.25, 5.071], [3.568, 6.742, 10.821], [3.984, 8.849, 12.524], [10.26, 2.956, 8.712], [2.582, 0.539, 6.504], [6.294, 7.138, 6.561], [3.112, 9.276, 10.094], [7.734, 7.048, 5.881], [4.61, 5.416, 12.83], [8.58, 4.353, 9.98], [8.562, 1.966, 14.694], [7.891, 6.938, 10.598], [2.126, 5.108, 12.236], [1.725, 0.985, 10.385], [10.331, 5.324, 7.493], [3.901, 4.001, 10.67], [0.796, 5.014, 9.993], [8.751, 2.905, 9.262], [7.365, 4.895, 12.33], [3.7, 4.014, 5.814], [6.089, 8.851, 8.946], [11.084, 2.89, 17.585], [2.65, 7.814, 21.898], [6.147, 1.131, 23.426], [0.899, 1.445, 21.6], [6.146, 3.938, 23.364], [2.512, 5.359, 19.269], [9.65, 2.564, 21.893], [9.378, 1.399, 18.073], [4.526, 10.451, 14.651], [2.647, 1.132, 23.421], [4.396, 4.672, 19.492], [7.663, 8.008, 17.94], [6.151, 9.192, 23.372], [6.15, 7.815, 21.902], [7.221, 9.418, 15.12], [6.381, 5.065, 15.517], [4.4, 10.48, 22.997], [4.622, 6.625, 18.304], [0.901, 10.482, 22.996], [5.781, 10.615, 19.524], [4.399, 1.446, 21.606], [9.65, 6.379, 23.423], [6.145, 6.378, 23.426], [7.903, 9.223, 21.421], [1.092, 9.533, 15.946], [0.899, 6.698, 21.604], [0.807, 4.22, 19.155], [6.15, 8.076, 19.823], [2.648, 6.378, 23.419], [4.399, 6.698, 21.603], [2.646, 3.939, 23.358], [7.899, 6.699, 21.61], [1.723, 3.209, 14.73], [4.393, 3.968, 21.408], [0.897, 5.228, 22.988], [5.046, 9.139, 17.36], [0.899, 9.219, 21.418], [7.735, 10.739, 17.593], [2.585, 6.592, 17.593], [4.395, 5.228, 22.99], [6.148, 2.564, 21.897], [9.579, 2.744, 19.687], [8.991, 6.266, 15.438], [7.901, 10.481, 23.002], [6.026, 2.836, 19.832], [2.648, 2.563, 21.89], [7.579, 9.646, 19.268], [2.652, 9.19, 23.367], [9.648, 3.94, 23.362], [0.894, 3.969, 21.405], [4.488, 1.661, 18.971], [8.666, 8.236, 15.01], [0.962, 9.393, 19.238], [10.037, 7.932, 19.381], [7.897, 3.972, 21.411], [7.899, 1.449, 21.612], [9.651, 9.191, 23.375], [9.571, 5.241, 19.392], [2.584, 8.056, 19.787], [7.897, 5.229, 22.995], [7.815, 4.087, 19.292], [4.313, 9.071, 19.178], [3.071, 10.638, 19.136], [9.654, 1.132, 23.423], [9.457, 6.702, 17.808], [2.945, 2.863, 19.725], [7.636, 5.608, 17.846], [6.278, 5.462, 19.828], [0.738, 5.723, 17.589], [4.408, 9.222, 21.416], [7.978, 7.53, 13.258], [9.65, 7.818, 21.903], [8.849, 3.511, 14.54], [10.044, 8.291, 16.579], [4.6, 3.267, 14.928], [4.742, 3.736, 17.83], [9.401, 10.533, 19.572], [4.664, 5.673, 14.762], [1.973, 8.509, 17.47], [7.651, 8.624, 11.622], [3.122, 5.784, 15.949], [5.092, 1.475, 17.026], [10.997, 10.629, 17.672], [2.035, 0.928, 15.784], [3.057, 1.796, 12.528], [7.812, 2.944, 17.633], [0.807, 0.639, 12.807], [6.04, 10.426, 16.24], [0.907, 2.355, 15.944], [3.37, 1.835, 14.452], [6.102, 3.243, 16.35], [7.059, 1.718, 15.273], [8.581, 5.308, 13.756], [9.761, 1.531, 15.824], [6.42, 6.775, 18.529], [2.452, 8.867, 14.702]]}, "run_times": ["melt and quench of 2 cells with the learned potential PET-MAD, 64 runs (168 atoms): 3,478 to 8,667 s each on 4 vCPUs (AMD EPYC).", "r²SCAN relaxation, 128 runs (168 atoms): 98 to 833 s each on 16 vCPUs (AMD EPYC, Intel Xeon).", "HSE06 single point, 4 runs (168 atoms): 520 to 907 s each on 16 vCPUs (AMD EPYC, Intel Xeon)."]}